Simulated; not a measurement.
{"formula": "KMnCl2F", "space_group": "P4/mmm", "property": "Bader charges", "method": {"name": "r²SCAN+U (U = 1.7 eV on Mn), with Bader's analysis of the density", "program": "our DFT code", "known_error": "In our tests on over 100 crystals, our DFT code's and VASP's mean charges of an element differed by 0.01 e in the median, and by about 0.3 e at most, in perchlorates, where our DFT code's match a calculation with all the electrons."}, "notes": ["A Bader charge is not an oxidation state: in a salt it's usually smaller, and in an alloy it also counts how the atoms share the space.", "Our own script averages the atoms' charges, and gives any maximum of the density on a bond between two like atoms of a non-metal or metalloid to those atoms.", "The remaining notes are on the crystal's structure and ground state.", "In our tests on five chlorides and bromides, the gap in r²SCAN with a U was up to 1.5 eV too narrow. We have tested no fluoride, whose gap may be several eV too narrow.", "r²SCAN+U can choose the wrong magnetic order, or give one to a crystal that really has none."], "values": {"mean_charges_e": {"K": 0.88, "Mn": 1.55, "Cl": -0.8, "F": -0.83}, "mean_basin_volumes_Å3": {"K": 21.1, "Mn": 10.8, "Cl": 30.1, "F": 16.3}}, "structure": {"cell": {"a": 5.158, "c": 4.075}, "sites": [["K", "1a", 0, 0, 0], ["Mn", "1d", 0.5, 0.5, 0.5], ["Cl", "2e", 0, 0.5, 0.5], ["F", "1c", 0.5, 0.5, 0]], "relaxed_in": "r²SCAN+U (U = 1.7 eV on Mn)", "starting_structure": "a calculated one, made by putting other elements into a structure from the Materials Project or the Crystallography Open Database and relaxing it with the learned potential PET-OMat"}, "ground_state": {"method": "r²SCAN+U", "program": "our DFT code", "energy_above_hull_meV_per_atom": 11, "magnetic_order": "antiferromagnetic"}, "run_times": {"this_property": ["Our DFT code, r²SCAN+U single point with Bader charges (10 atoms, 192 k-points, spin-polarised): 41 s on 4 vCPUs (Intel Xeon)."]}}